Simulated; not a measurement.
{"formula": "La2MnNi2", "space_group": "Immm", "property": "Bader charges", "method": {"name": "r²SCAN, with Bader's analysis of the density", "program": "our DFT code", "known_error": "In our tests on over 100 crystals, our DFT code's and VASP's mean charges of an element differed by 0.01 e in the median, and by about 0.3 e at most, in perchlorates, where our DFT code's match a calculation with all the electrons."}, "notes": ["A Bader charge is not an oxidation state: in a salt it's usually smaller, and in an alloy it also counts how the atoms share the space.", "Our own script averages the atoms' charges, and gives any maximum of the density on a bond between two like atoms of a non-metal or metalloid to those atoms.", "Electrons between the atoms, as in an electride, count as an atom's unless the density has a maximum there.", "The remaining notes are on the crystal's structure and ground state.", "r²SCAN can give a metal moments that are too large, or that the real one lacks, and can choose the wrong order."], "caution": "The crystal's structure or ground state is in some doubt; see the notes after the results.", "structure": {"cell": {"a": 4.368, "b": 5.556, "c": 8.59}, "sites": [["La", "4i", 0, 0, 0.304], ["Mn", "2b", 0, 0.5, 0.5], ["Ni", "4g", 0, 0.2368, 0]], "relaxed_in": "r²SCAN", "starting_structure": "a calculated one from the Alexandria database"}, "values": {"mean_charges_e": {"La": 1.1, "Mn": -0.09, "Ni": -1.05}, "mean_basin_volumes_Å3": {"La": 23.4, "Mn": 18.7, "Ni": 19.4}}, "ground_state": {"method": "r²SCAN", "program": "our DFT code", "energy_above_hull_meV_per_atom": 54, "magnetic_order": "antiferromagnetic"}, "notes_on_the_results": {"notes": ["The remaining notes are on the crystal's structure and ground state.", "In its magnetic order, a distortion strains the crystal by up to 0.5%, which is averaged out in the structure that is given."]}, "run_times": {"this_property": ["Our DFT code, r²SCAN single point with Bader charges (10 atoms, 405 k-points, spin-polarised): 1.8 min on 16 vCPUs (Intel Xeon)."]}}